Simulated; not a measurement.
{"formula": "CsHgPaBr6", "space_group": "P-31c", "property": "orbital make-up of the electronic states", "method": {"name": "r²SCAN+rVV10, with Löwdin's projections of the states", "program": "our DFT code", "known_error": "In our tests on 61 crystals, our DFT code and VASP agreed within 0.05 eV on a centre and 1 point on a share nine times in ten, but another choice of orbitals often changes a share by 10 to 60% of itself, and typically moves a centre by 0.1 eV, or by 0.3 for an early metal's d and 0.7 for a metal's p."}, "notes": ["Our DFT code projects the states on free atoms' orbitals, made orthogonal by Löwdin's method, and our own script averages over energy, so counts and shares are approximate.", "A shell's centre is the mean energy of the middle 80% of its filled states, over all its element's atoms, and its marks are the means around their 10% and 90% points. Its count includes its share of the bonds, so a formally empty shell has one too.", "Energies are from the valence-band top, and states are counted down to −12 eV, or −17 for Cs 5p, Hg 5d, Pa 6d and Br 4p. A shell may have gaps between its marks, so its centre is a mean and needn't be a level. Weight in a distant band can pull a mark far out, and the centre too.", "In reality the 5f states of Pa are much changed by spin–orbit coupling and by correlation, which are left out, so their figures are only a rough guide.", "The shares of the highest filled and the lowest empty state are means over any states that are degenerate with them. Those within 0.3 eV can differ, since a flatter band nearby can outweigh that state.", "The empty d shell of Cs isn't projected on, so the other atoms' shares take in part of that weight.", "The d shell of Pa is wide enough to take in part of the neighbours' states, so its weight in the filled states can be too high.", "These states are calculated without spin–orbit coupling, which would split Br 4p, Cs 5p and Hg 5d.", "The remaining notes are on the crystal's structure and ground state.", "Few compounds of Pa have been made, so a missing competing phase is likelier than usual.", "Where empty 5f levels set the gap, that in r²SCAN+rVV10 can be far narrower than a hybrid functional's, and we haven't tested it against measurement.", "With spin–orbit coupling a gap in r²SCAN+rVV10 is usually too narrow, so it needn't be nearer the real one than the gap without."], "caution": "Some of these results are doubtful; see the notes after them.", "structure": {"cell": {"a": 9.28, "c": 9.784}, "sites": [["Cs", "2c", "1/3", "2/3", 0.25], ["Hg", "2b", 0, 0, 0], ["Pa", "2d", "2/3", "1/3", 0.25], ["Br", "12i", 0.1061, 0.4176, 0.5909]], "relaxed_in": "r²SCAN+rVV10", "starting_structure": "a calculated one from the Alexandria database"}, "values": {"filled_shells": {"Cs 5p": {"electrons_per_atom": 6.0, "centre_eV": -8.02, "lower_mark_eV": -8.0, "upper_mark_eV": -8.0}, "Hg 5d": {"electrons_per_atom": 10.0, "centre_eV": -4.17, "lower_mark_eV": -4.3, "upper_mark_eV": -3.9}, "Pa 6d": {"electrons_per_atom": 2.6, "centre_eV": null, "lower_mark_eV": null, "upper_mark_eV": -2.5}, "Pa 5f": {"electrons_per_atom": 1.6, "centre_eV": -2.11, "lower_mark_eV": -2.7, "upper_mark_eV": -1.0}, "Br 4p": {"electrons_per_atom": 5.2, "centre_eV": -2.51, "lower_mark_eV": -3.7, "upper_mark_eV": -1.5}}, "shares_within_0.3_eV_of_the_valence_band_top_percent": {"Br 4p": 16, "Pa 5f": 5, "Pa 6d": 2, "the rest": 77}, "shares_within_0.3_eV_of_the_conduction_band_bottom_percent": {"Pa 5f": 93, "Br 4p": 6, "the rest": 1}, "shares_of_the_highest_filled_state_percent": {"Br 4p": 17, "Pa 5f": 6, "the rest": 77}, "shares_of_the_lowest_empty_state_percent": {"Pa 5f": 99}}, "ground_state": {"method": "r²SCAN+rVV10", "program": "our DFT code", "energy_above_hull_meV_per_atom": 102, "magnetic_order": "none"}, "notes_on_the_results": {"notes": ["Part of Pa 6d lies far down, among the s bands, which pull its lower mark down to −14.8 eV, and can pull its centre too, which comes out at −5.04 eV, so neither is given as a value.", "The highest energy at which Cs 5p holds most of the states is −7.96 eV, and the next band begins 3.65 eV above that.", "The rest of the states lies in shells that aren't named, such as most elements' outer s, or in no orbital, as between the atoms. At the valence-band top it is so large that the named shells are a poor description. Most metals' empty p shells aren't projected on, so their neighbours' counts and shares take in part of that weight.", "The remaining notes are on the crystal's structure and ground state.", "The crystal's relaxation moved far from the starting structure.", "The crystal's strongest bonds, judged by their lengths, formed layers before its relaxation, and now form a three-dimensional network."]}, "run_times": {"this_property": ["Our DFT code, r²SCAN+rVV10 single point with density of states (18 atoms, 3×3×3 k-mesh, 294-point k-mesh for the density of states): 40 s on 16 vCPUs (AMD EPYC)."]}}